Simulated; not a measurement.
{"formula": "Hf6O", "space_group": "R-3", "property": "optical response and colour of a metal", "method": {"name": "r²SCAN", "program": "dft", "known_error": "In our tests on 21 metals, its reflectance near 633 nm missed the measured one by 4 percentage points in the median, but by 19 to 28 in copper, TiN and AuAl₂, and in an earlier test by 38 in VN."}, "notes": ["The spectrum is that of independent particles, without local fields or spin–orbit coupling. The free electrons' damping isn't calculated, but taken as 0.1 eV. The transitions between bands are smeared by 0.1 eV, and their lifetimes, which would smooth peaks and dips, are left out.", "A reflectance is a flat surface's at normal incidence, and the colour is that of its mirror reflection in daylight. They and ε are means over polarisations. The film is free-standing and has that mean ε, and the sunlight is AM1.5G. The sphere is far smaller than the wavelength, and a value for a range is a mean over photon energy.", "The lowest plasmon is taken as the first energy at which ε₁ rises through zero with an ε₂ under 2, or under 5 if that zero is sharp. The strongest peak of energy loss can lie far higher. Over 8 eV ε₁ often grazes zero, so the plasmon can be many eV wide, and another zero could have counted. Its energy hasn't been tested against measurement."], "values": {"unscreened_plasma_energy_of_free_electrons_eV": 2.19, "least_unscreened_plasma_energy_over_polarisations_eV": 2.04, "polarisation_of_plasmon_and_onset": "along c", "lowest_plasmon_eV": 16.16, "interband_onset_eV": null, "reflectance_percent": {"450 nm": 51, "550 nm": 52, "633 nm": 54, "650 nm": 53}, "permittivity_at_633_nm": {"ε1": 5.6, "ε2": 24}, "interband_ε2": {"0.5 eV": 48, "0.75 eV": 51, "1 eV": 33, "1.25 eV": 29, "1.5 eV": 25, "2 eV": 24, "3 eV": 18, "5 eV": 6.7}, "colour_CIELAB": {"L*": 77, "a*": 2, "b*": 1, "C*": 2}, "sunlight_absorbed_by_an_opaque_piece_percent": 45, "daylight_through_a_10_nm_film_percent": 21, "width_of_hyperbolic_range_eV": 0.0, "absorption_of_a_small_sphere_in_water_um2_per_um3": {"400 to 700 nm": 13, "700 to 1350 nm": 4.3}, "mean_interband_ε2_from_800_to_2500_nm": 37}, "structure": {"cell": {"a": 5.551, "c": 15.281}, "sites": [["Hf", "18f", -0.0003, 0.3311, 0.9137], ["O", "3a", 0, 0, 0]], "relaxed_in": "r²SCAN", "starting_structure": "a calculated one from the Open Quantum Materials Database"}, "ground_state": {"method": "r²SCAN", "program": "dft", "energy_above_hull_meV_per_atom": 0, "magnetic_order": "none"}, "notes_on_the_results": {"notes": ["The free electrons' plasma energy is 2.19 eV (2.0 across c and 2.5 along c). The plasmon is given for light polarised along c, where the crystal conducts best. That polarisation's ε₁ first rises through zero at 0.22 eV, but with an ε₂ of 97 that is too damped to count as a plasmon. The lowest zero that is sharp, or has little loss, is the plasmon at 16.16 eV.", "Up to 8 eV, the mean ε₂ of the transitions between bands has a local peak of 53 at 0.6 eV. For light polarised along c, the ε₂ of the transitions between bands is already over 1 at 0.3 eV, the lowest energy that is looked at, so no onset is given. A clear window, in which it stays under 1 just above the plasmon, is looked for only where the plasmon lies under 5 eV.", "At 633 nm, depending on the polarisation, it reflects 54% across c and 52% along c, a contrast of 2 points.", "The absorption of a small sphere of it in water has no strong, clear peak between 0.5 and 5 eV, but rises to 77 μm² per μm³ by 5 eV. The sphere's plasmon needs ε₁ near −3.5 and a small ε₂.", "From 0.81 eV to 1.86 eV, ε₁ is negative for one polarisation and positive for another, and that is the widest of several such stretches. But to count as hyperbolic it has to be larger in size than ε₂ in both, and no such range is 0.05 eV wide. Within that stretch it comes nearest at 1.64 eV, where ε is 11 + 22i across c and −6.3 + 23i along c."]}, "run_times": {"this_property": ["r²SCAN single point with independent-particle optics (7 atoms, 448 k-points, 70 empty bands): 21 min on 4 vCPUs (AMD EPYC)."]}}